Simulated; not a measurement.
{"formula": "ZnIn2TeSe3", "space_group": "P1", "property": "self-trapping of a carrier as a small polaron", "of": {"carrier": "electron"}, "method": {"name": "r²SCAN+rVV10 supercell at one k-point, searched from several distortions in PBEsol, with the carrier's self-interaction avoided by taking its energy from an orbital of the distorted, neutral cell and its forces from a run with a twentieth of it, and corrected for the cell's size", "program": "VASP 6.6.1, with our DFT code for the permittivities, and pydefect 0.10.1 for the correction", "known_error": "In 34 cases in oxides and halides, of which only three were free holes, it agreed with measurement on whether a carrier traps itself."}, "notes": ["A starting distortion around a single atom was calculated for In, and for no other element.", "The values leave out spin–orbit coupling.", "The remaining notes are on the crystal's structure and ground state.", "The gap in r²SCAN+rVV10 is typically 20 to 30% too narrow, by our tests."], "values": {"trapping_energy_eV": 0.0}, "structure": {"cell": {"a": 5.817, "b": 5.836, "c": 7.105, "alpha": 113.3, "beta": 113.18, "gamma": 90.82}, "sites": [["Zn", "1a", 0, 0, 0], ["In", "1a", 0.2588, 0.7745, 0.5139], ["In", "1a", 0.4881, 0.5154, 0.0026], ["Te", "1a", 0.8619, 0.3536, 0.2822], ["Se", "1a", 0.0892, 0.1414, 0.7466], ["Se", "1a", 0.385, 0.9214, 0.26], ["Se", "1a", 0.6464, 0.6243, 0.7455]], "relaxed_in": "r²SCAN+rVV10", "starting_structure": "a calculated one from the Open Quantum Materials Database"}, "ground_state": {"method": "r²SCAN+rVV10", "program": "our DFT code", "energy_above_hull_meV_per_atom": 9, "magnetic_order": "none"}, "notes_on_the_results": {"notes": ["The supercell has 49 atoms, and its images lie 11.0 Å apart. In that cell, at one mean-value k-point, away from Γ, VASP relaxed three starting distortions with PBEsol, in which none bound the electron, and then the likeliest that hadn't stayed localised with r²SCAN+rVV10. In r²SCAN+rVV10, at that k-point, the undistorted cell's lowest empty orbital is 39% on In, 38% on Se, 12% on Zn and 11% on Te, counting only what lies within spheres about the atoms, which would miss much of it if it is s-like. The electron's level is the energy of the lowest empty orbital of the distorted, neutral cell.", "A localised electron is only metastable, and costs 0.69 eV more than a free one at the conduction-band bottom. So the trapping energy is given as 0. Its level lies 0.22 eV above that edge, and the distortion costs 0.47 eV.", "32% of its orbital is on one In, with 37% in all on three Se and 9% on one Te nearby. The In's 3 bonds to Se, of 2.61 Å, lengthen by 0.16 Å, and its bond to Te, of 2.78 Å, lengthens by 0.14 Å.", "These energies already include pydefect's correction for the cell's small size, mostly for the ions' polarisation beyond it. It lowers the electron's energy by 0.07 eV and deepens its level by 0.14 eV, but those parts depend on the supercell, and only the totals belong to the crystal. The correction uses a high-frequency permittivity of 7.2 to 7.7 by axis, and a static permittivity of 10.3 to 11.1 by axis."]}, "run_times": {"this_property": ["Our DFT code, r²SCAN single point (7 atoms, 4×4×4 k-mesh): 17 s on 4 vCPUs (AMD EPYC).", "Our DFT code, r²SCAN single point (7 atoms, 240 k-points): 18 s on 16 vCPUs (AMD EPYC).", "Our DFT code, r²SCAN single point with band energies (7 atoms, 4×4×4 k-mesh, bands at 196 k-points): 18 s on 16 vCPUs (AMD EPYC).", "Our DFT code, r²SCAN single point with band energies (7 atoms, 4×4×4 k-mesh, bands at 7 k-points): 17 s on 4 vCPUs (AMD EPYC).", "Our DFT code, r²SCAN DFPT Γ-point phonons, permittivity and Born charges with their ground state (7 atoms, 150 k-points, 648-point k-mesh for the density and further k-points of its own for the field's response): 4.7 min on 16 vCPUs (AMD EPYC).", "pydefect, finite-size charge corrections, 3 runs: 3 to 4 s each on 4 vCPUs, summing to 10 s."]}}